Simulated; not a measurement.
{"formula": "Sm(SeO3)Cl", "space_group": "Pnma", "property": "band gap", "method": {"name": "HSE06, without phonons or spin–orbit coupling", "program": "our DFT code"}, "notes": ["HSE06's band edges were sought on its k-mesh, at points where the ground state's bands lie at or near their edges, and where its own levels pointed to a narrower gap. So a place that symmetry doesn't fix is usually taken from those bands, and is only rough.", "Real 4f levels can lie within the gap, and absorb light below it.", "Coordinates of k are in the reciprocal axes of the conventional cell.", "The remaining notes are on the crystal's structure and ground state.", "Sm is calculated as trivalent, with its 4f electrons held in the core, so their moment and levels are left out. Its PAW file is pslibrary's, regenerated with an added f projector that was set by agreement with VASP.", "Sm's empty 4f level may really lie below the conduction band, and narrow the gap."], "structure": {"cell": {"a": 7.38, "b": 7.104, "c": 8.974}, "sites": [["Sm", "4c", 0.1087, 0.25, 0.0382], ["Se", "4c", 0.213, 0.25, 0.6308], ["Cl", "4c", 0.4438, 0.25, 0.1823], ["O", "4c", 0.2519, 0.25, 0.8145], ["O", "8d", 0.143, 0.5754, 0.0688]], "relaxed_in": "r²SCAN", "starting_structure": "a calculated one from the Materials Project"}, "values": {"band_gap_eV": 6.04, "gap_type": "indirect", "valence_top_at": "zone-boundary point k = (0.5, 0, 0)", "conduction_bottom_at": "near k = (0.33, 0.36, 0.37)", "least_direct_gap_eV": 6.11, "least_direct_gap_at": "near k = (0.33, 0.36, 0.37)"}, "ground_state": {"method": "r²SCAN", "program": "our DFT code", "energy_above_hull_meV_per_atom": 0, "band_gap_eV": 5.03, "magnetic_order_without_4f_moments": "none"}, "notes_on_the_results": {"on_the_method": {"known_error": "In our tests on 19 crystals other than halides to which it gave over 6 eV, HSE06 missed the measured gap, mostly an edge of absorption, by 0.65 eV on average, and was usually too narrow."}}, "run_times": {"this_property": ["Our DFT code, HSE06 single point with band energies (24 atoms, 3×3×3 k-mesh, bands at 9 k-points): 8.0 min on 16 vCPUs (AMD EPYC)."]}}